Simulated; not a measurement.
{"formula": "MgPd3Au4", "space_group": "C222", "property": "orbital make-up of the electronic states", "method": {"name": "r²SCAN, with Löwdin's projections of the states", "program": "our DFT code", "known_error": "In our tests on 61 crystals, our DFT code and VASP agreed within 0.05 eV on a centre and 1 point on a share nine times in ten, but another choice of orbitals often changes a share by 10 to 60% of itself, and typically moves a centre by 0.1 eV, or by 0.3 for an early metal's d and 0.7 for a metal's p."}, "notes": ["Our DFT code projects the states on free atoms' orbitals, made orthogonal by Löwdin's method, and our own script averages over energy, so counts and shares are approximate.", "A shell's centre is the mean energy of the middle 80% of its filled states, over all its element's atoms, and its marks are the means around their 10% and 90% points. Its count includes its share of the bonds, so a formally empty shell has one too.", "Energies are from the Fermi level, and states are counted down to −12 eV. A shell may have gaps between its marks, so its centre is a mean and needn't be a level. Weight in a distant band can pull a mark far out, and the centre too.", "Densities of states are of both spins, and are converged to about 5%, except beside narrow peaks and in dips. Those at the Fermi level are averaged over about 0.1 eV, so beside a steep edge they take in its tail.", "These states are calculated without spin–orbit coupling, which would split Au 5d."], "caution": "Some of these results are doubtful; see the notes after them.", "structure": {"cell": {"a": 5.707, "b": 7.987, "c": 5.732}, "sites": [["Mg", "2a", 0, 0, 0], ["Pd", "2b", 0, 0.5, 0], ["Pd", "4k", 0.25, 0.25, 0.2482], ["Au", "2c", 0.5, 0, 0.5], ["Au", "2d", 0, 0, 0.5], ["Au", "4k", 0.25, 0.25, 0.7591]], "relaxed_in": "r²SCAN", "starting_structure": "a calculated one from the Alexandria database"}, "values": {"filled_shells": {"Pd 4d": {"electrons_per_atom": 9.5, "centre_eV": -2.35, "lower_mark_eV": -4.9, "upper_mark_eV": -0.9}, "Au 5d": {"electrons_per_atom": 9.8, "centre_eV": -4.37, "lower_mark_eV": -6.0, "upper_mark_eV": -2.0}}, "states_at_the_fermi_level_per_eV_per_atom": 0.34, "mean_states_per_eV_per_atom_in_ranges_from_the_fermi_level": {"−1.5 to 0 eV": 0.94, "−0.3 to 0 eV": 0.36, "0 to 0.3 eV": 0.33, "0 to 1.5 eV": 0.28}, "shares_at_the_fermi_level_percent": {"Pd 4d": 37, "Au 5d": 15, "the rest": 49}, "states_at_the_fermi_level_per_eV_per_atom_of_its_element": {"Pd 4d": 0.33, "Au 5d": 0.1}}, "ground_state": {"method": "r²SCAN", "program": "our DFT code", "energy_above_hull_meV_per_atom": 17, "magnetic_order": "none"}, "notes_on_the_results": {"notes": ["Within 1.5 eV of the Fermi level the density of states, per eV and atom and averaged over about 0.1 eV, is highest (1.84) at the lower end of that range. Within 1.5 eV of the Fermi level it is lowest (0.26) at +0.70 eV.", "The rest of the states lies in shells that aren't named, such as most elements' outer s, or in no orbital, as between the atoms. At the Fermi level it is so large that the named shells are a poor description. Most metals' empty p shells aren't projected on, so their neighbours' counts and shares take in part of that weight."]}, "run_times": {"this_property": ["Our DFT code, r²SCAN single point with density of states (8 atoms, 384 k-points, 2,352-point k-mesh for the density of states): 49 s on 16 vCPUs (AMD EPYC)."]}}